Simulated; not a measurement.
{"step": "PF2O* → PFO* + F*", "face": "Rh(211)", "about": "Part of a network of reactions for the thermal atomic layer deposition of Rh on itself. The slab was cut from the crystal at rev-vdW-DF2's lattice (a = 3.811 Å), and is 8.4 Å thick, with its lowest 50% of atoms held. It has (111) terraces three atoms wide, between (100) steps. In rev-vdW-DF2's tests of this slab with Cl, CO and an adatom, a finer k-mesh than the energies' moved an energy of adsorption by up to 0.02 eV (1.3%), a wider cell (where the site was the same) by 0.006 eV (0.4%), and more held layers by 0.03 eV (1.7%), where the percentages are of those energies' mean size. The clean slab has no moment in rev-vdW-DF2, but r²SCAN+rVV10 has a magnetic state that is 2 meV an atom lower, which isn't used.", "method": "Plane-wave PAW DFT in our DFT code. rev-vdW-DF2 made the structures and vibrations, from starts that learned potentials proposed, and r²SCAN+rVV10, optB88-vdW and RPBE are single points on those structures. optB88-vdW is close kin to rev-vdW-DF2, so their agreement shows little, and RPBE has no dispersion, so it binds large fragments too weakly. A star marks what is adsorbed. Each fragment is alone in its cell on a clean face, where a film that grows is crowded and rough. Energies are electronic, with no zero-point energy unless they say so. The slab is Rh72, with its lowest 36 atoms held, in a cell of 1.07 nm² by 25 Å, with a dipole correction. Its k-mesh is 2×2 shifted for structures and 3×3 for energies, which are extrapolated from a Gaussian smearing of 0.2 eV. Each energy had a search for lower electronic states. rev-vdW-DF2's also tested for a magnet, and the other methods have spin only where it found one. Wavenumbers are with the slab held still, so by the reduced mass the stretch of a bond to one of its atoms is too low, by up to about half where that atom is much the lighter. Reactants and products are each at their lowest found, and apart, from runs that aren't among those timed here. Atoms count as bonded within 1.22 times the sum of their covalent radii plus 0.1 Å, and hollows of different stacking aren't told apart.", "search": "The learned potential PET-MAD began 18 scans and 40 guesses with the bonds half made, and refined the lowest, which it also tried at 24 other places. Another learned potential climbed from 32 copies of the lowest tops. DFT tried 3 of the lowest paths, and a lower one may exist. Moves between sites and conformers are taken to be faster than the step. One calculator jumped between all these structures, which is the likely cause of any warning on its trajectory's energy.", "known_errors": ["Against 15 barriers of small molecules on Ru, Rh, Ir and NiAl, derived from measurements (three are those of functionals that match molecular beams, one of them RPBE), the mean absolute error was 0.41 eV (46% of the mean size) in rev-vdW-DF2, 0.50 (55%) in r²SCAN+rVV10, 0.35 (39%) in optB88-vdW and 0.16 (18%) in RPBE. On average rev-vdW-DF2 put the 7 from the gas 0.56 eV (77%) too low, the 5 splittings on the surface 0.29 eV (31%) too low and the 3 recombinations 0.28 eV (22%) too high. In rev-vdW-DF2, 29 differences between them of over 0.2 eV (0.87 on average) were 58% off, and 86% had the right sign. So rev-vdW-DF2 missed our pass mark (0.2 eV and 25%, with differences under 50% off and 85% right in sign). RPBE met it. Trends between faces are barely tested. No measured case had a halogen, a precursor or a large ligand, or was on Mo or a silicide.", "A random 162 steps were searched again on PET-MAD alone, about three times as hard and from another seed. In rev-vdW-DF2 its top was over 0.1 eV lower (about 14% of a typical barrier) in 24, and that much higher in 11. Only 10 of the lower ones were converged saddles that lead to the products, and those were at most 0.5 eV lower.", "As a test of the program alone, VASP made r²SCAN+rVV10 single points on the same structures for 1099 steps of smaller fragments without spin. Its barriers differed from our DFT code's by a mean 0.004 eV (0.6% of their mean size), and by at most 0.03."], "outcome": "The top is a saddle that was converged on DFT's forces, with a negative curvature along its mode. DFT relaxations from its two sides gave the structures before and after it. Those could stop at 0.05 eV/Å, so either may be a shelf and no true minimum.", "top_above_the_reactants_eV": {"rev-vdW-DF2": 0.83, "r²SCAN+rVV10": 0.86, "optB88-vdW": 0.87, "RPBE": 0.92, "range": "0.09 eV, 10% of their mean size (0.04 eV without RPBE)"}, "reaction_energy_eV": {"rev-vdW-DF2": -0.03, "r²SCAN+rVV10": -0.1, "optB88-vdW": 0.03, "RPBE": -0.01, "range": "0.13 eV, of values near zero (0.13 eV without RPBE)", "signs": "too near zero to tell"}, "rates": {"about": "By transition-state theory, at kT/h over the highest in free energy of the top and the two sides, with no tunnelling, diffusion or count of equivalent paths. Where two fragments meet, a constant is per site, and is to be multiplied by both coverages. The adsorbate's atoms vibrate harmonically on a rigid slab, with imaginary modes and those under 50 cm⁻¹ raised to that, which understates the entropy of what is loosely bound.", "°C": [200, 300, 400], "forward": {"rev-vdW-DF2_zero_point_change_to_the_top_eV": -0.04, "rev-vdW-DF2_prefactor_over_the_top_at_300_°C_per_s": "4.5e+12", "log10_rate_constant_per_s": {"rev-vdW-DF2": [4.2, 5.7, 6.8], "r²SCAN+rVV10": [3.8, 5.4, 6.5], "optB88-vdW": [3.7, 5.3, 6.4], "RPBE": [3.2, 4.9, 6.1], "range": [1.0, 0.8, 0.7], "range_without_RPBE": [0.5, 0.4, 0.4]}}, "backward": {"rev-vdW-DF2_zero_point_change_to_the_top_eV": 0.0, "rev-vdW-DF2_prefactor_over_the_top_at_300_°C_per_s": "2.0e+12", "log10_rate_constant_per_s": {"rev-vdW-DF2": [3.1, 4.7, 5.8], "r²SCAN+rVV10": [2.0, 3.8, 5.1], "optB88-vdW": [3.2, 4.8, 5.9], "RPBE": [2.4, 4.1, 5.3], "range": [1.2, 1.0, 0.8], "range_without_RPBE": [1.2, 1.0, 0.8]}}}, "in_rev-vdW-DF2": {"apart": {"PF2O*": "O to 2 Rh; P to 1 Rh", "F*": "F to 2 Rh", "PFO*": "O to 1 Rh; P to 4 Rh"}, "along_the_path": {"before": {"eV_against_the_top_on_the_structures_mesh": -0.81, "parting_P2–F4_Å": 1.59, "bonded": "O to 2 Rh; P to 1 Rh"}, "top": {"eV_against_the_top_on_the_structures_mesh": 0.0, "parting_P2–F4_Å": 2.11, "bonded": "O to 1 Rh; P to 3 Rh; F to 1 Rh"}, "after": {"eV_against_the_top_on_the_structures_mesh": -0.75, "parting_P2–F4_Å": 3.62, "bonded": "O to 1 Rh; P to 4 Rh; F to 2 Rh"}}, "at_the_top": {"bonds_to_the_slab_Å": {"O1–Rh(s)": [2.13], "P2–Rh(s)": [2.31, 2.33, 2.88], "F4–Rh(s)": [2.05]}, "own_bonds_Å": {"O1–P2": 1.55, "P2–F3": 1.59, "P2–F4": 2.11}, "bader_charge_e": -0.66, "bader_charges_e": {"O1": -1.28, "P2": 2.04, "F3": -0.79, "F4": -0.63}, "work_function_eV": {"clean": 5.15, "with_it": 5.67}, "d_band_centre_of_the_bonded_atoms_when_clean_eV": -1.76, "largest_move_of_a_slab_atom_Å": 0.16, "wavenumbers_cm-1": "188i 82 112 158 174 220 240 311 416 478 776 915", "structure_Å": "O1 0.00 0.00 1.23; P2 -0.39 1.44 0.81; F3 -0.26 2.32 2.13; F4 -2.30 1.09 1.65; Rh(s) -0.73 -1.62 0.05; Rh(s) -1.45 1.78 -1.22; Rh(s) 0.70 0.07 -1.47; Rh(s) 1.02 2.62 -0.62; Rh(s) -2.96 0.00 0.05"}}, "run_times": ["a search for a fragment's poses with the learned potential PET-MAD (76 atoms): 496 s on 16 vCPUs (AMD EPYC).", "a search for a step's saddles with the learned potential PET-MAD (76 atoms): 413 s on 16 vCPUs (AMD EPYC).", "rev-vdW-DF2 search for a saddle and its ends in our DFT code, with the learned potential PET-MAD choosing the steps (76 atoms): 3,410 s on 16 vCPUs (Intel Xeon).", "rev-vdW-DF2 relaxation of a slab in our DFT code (72 atoms): 34 s on 16 vCPUs (AMD EPYC).", "rev-vdW-DF2 single point on a slab in our DFT code, with a search for lower electronic states, 3 runs (72 to 76 atoms): 25 to 500 s each on 16 vCPUs (AMD EPYC, Intel Xeon).", "r²SCAN+rVV10 single point on a slab in our DFT code, with a search for lower electronic states, 2 runs (72 to 76 atoms): 122 to 538 s each on 16 vCPUs (AMD EPYC, Intel Xeon).", "optB88-vdW single point on a slab in our DFT code, with a search for lower electronic states, 2 runs (72 to 76 atoms): 38 to 109 s each on 16 vCPUs (AMD EPYC, Intel Xeon).", "RPBE single point on a slab in our DFT code, with a search for lower electronic states, 2 runs (72 to 76 atoms): 29 to 46 s each on 16 vCPUs (AMD EPYC).", "searches for saddles and their ends with a learned potential, and not DFT (76 atoms): 28 s on one shared H100.", "rev-vdW-DF2 force constants of an adsorbate by finite differences in our DFT code (76 atoms): 399 s on 16 vCPUs (AMD EPYC)."]}